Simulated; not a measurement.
{"molecule": "Si(OMe)3(OEt)", "what": "The cross section and rate for the ionisation of ethoxytrimethoxysilane by electrons, with its polarisability, in the gas", "formula": "C5H14O4Si", "ligands": {"OMe": "methoxo", "OEt": "ethoxo"}, "about": "Each species is calculated as one molecule in vacuum, in its lowest form found. Molecules are chosen to fill series, and some have never been made.", "series": ["The ions of Si(OEt)X3, in the gas", "The ions of Si(OMe)3X, in the gas", "The ions of Si(OMe)ₙ(OEt), in the gas", "The ions of Si(OMe)₄₋ₙ(OEt)ₙ, in the gas"], "method": {"structure": "The lowest form found of the neutral, a singlet, from starts that the learned potential OrbMol-v2 proposed. It was relaxed in ωB97X-D3(BJ), in PySCF.", "cross_section": "The binary-encounter-Bethe (BEB) model of Kim and Rudd (Phys. Rev. A 50, 3954), a formula with no fitted constant, on the binding and kinetic energies of Hartree–Fock orbitals from PySCF 2.15.1. Those are in def2-TZVP. The level with the largest share (97%) of the orbital that ωB97X-D3(BJ)'s ion lacks is moved to ωB97M-V's vertical ionisation energy, as is any that lies above that, and the others keep Hartree–Fock's energies, which are often too deep. The rates depend strongly on those levels, so they're rougher than the peak. It's the total over all the ions that a collision gives, but leaves out excitation followed by autoionisation. Orbitals of like energies are listed together. Atoms beyond Ne have that basis uncontracted, and SBKJC core potentials, after Huo and Kim (Chem. Phys. Lett. 319, 576). Ionisation from those cores is left out.", "on_G₀W₀'s_levels": "The same sum, on ωB97X-D3(BJ)'s orbitals in that basis, with their binding energies from PySCF's G₀W₀ (density-fitted, by analytic continuation), and with no level moved. Each estimates a band of the photoelectron spectrum, without spin–orbit coupling, though beyond about 20 eV a real band often breaks up into satellites. Levels that DFT puts deeper than 40 eV only keep DFT's energies, and are marked so. A level's make-up is Löwdin's, in the free atoms' orbitals.", "dipole_and_polarisability": "ωB97M-V without its VV10 term, in PySCF, with all electrons in x2c-TZVPPall and diffuse functions. The polarisability is the electronic part alone, from the dipole in small static fields."}, "checks_against_measurements": ["On 13 measured peak cross sections of main-group molecules (etchants, CO2 and halides of Si, Ga, Ge and Sn), BEB on Hartree–Fock's levels is off by a mean of 1.54 Å² (20.6%), and it misses the limits that were set beforehand (20% in values, 50% in their differences, and 85% of those with the right sign). Its mean signed error is -9.8%, and its largest is 3.71 Å². Its differences between related molecules are 38% off, and 10 of the 11 that are clearly not zero have the right sign. On those 13, BEB on G₀W₀'s levels is off by 22.7%, and misses the limits too. On 7 more (alcohols, oxides of nitrogen and C2H2), which are too few to judge, the two are off by 12.5% and 20.6%, or 16.1% and 19.5% with a rough value for SiMe4.", "The rates, and the cross sections away from the peak, aren't checked.", "On 240 measured photoelectron bands up to 20 eV, of 50 small closed-shell molecules with no metal (matched in order), G₀W₀ is off by a mean of 0.24 eV (1.6%) and at most 1.0 eV, which passes the limit of 3% that was set beforehand. On 58 measured first bands of closed shells, many with heavy atoms, G₀W₀ is off by a mean of 0.15 eV (1.3%) and at most 0.5 eV, which passes the limit of 3% that was set beforehand. Radicals' aren't checked.", "On 16 measured polarisabilities (of hydrides, halides, three metallocenes and OsO4), ωB97M-V is off by a mean of 0.31 Å³ (3.6%), which passes the limit of 6% that was set beforehand, as do its trends. It had no case like this one, so this counts as unchecked."], "vertical_ionisation_energy_eV": {"ωB97M-V": 10.29, "PBE0-D3(BJ)": 9.75, "r²SCAN-D4": 9.27, "B2GP-PLYP-D3(BJ)": 10.25}, "Hartree–Fock_orbitals_[binding_eV,kinetic_eV,electrons]": [[12.0, 54.9, 2, "moved to the ionisation energy"], [12.2, 52.0, 4], [12.5, 48.2, 2], [12.8, 48.5, 4], [13.3, 44.6, 4], [14.3, 33.4, 2], [14.6, 38.6, 2], [16.1, 41.1, 6], [16.6, 40.8, 4], [17.0, 37.6, 4], [17.3, 36.9, 2], [18.2, 40.4, 6], [19.7, 42.3, 2], [23.0, 39.0, 2], [25.1, 41.3, 6], [27.5, 39.0, 2], [36.4, 70.6, 6], [37.5, 63.9, 2], [306.5, 436.0, 10], [559.0, 794.3, 8]], "BEB_cross_section_Å²": {"12 eV": 0.15, "15 eV": 1.4, "20 eV": 5.25, "30 eV": 12.3, "50 eV": 19.0, "70 eV": 21.0, "100 eV": 21.2, "200 eV": 17.6, "500 eV": 10.7, "1000 eV": 6.54}, "its_peak": {"eV": 86, "Å²": 21.3}, "BEB_rate_coefficient_for_Maxwellian_electrons_m³_per_s": {"kT = 2 eV": {"value": 2.1e-16, "with_the_methods'_highest_and_lowest_ionisation_energies": [2.1e-16, 2.7e-16]}, "kT = 3 eV": {"value": 2.2e-15, "with_the_methods'_highest_and_lowest_ionisation_energies": [2.2e-15, 2.6e-15]}, "kT = 5 eV": {"value": 1.9e-14, "with_the_methods'_highest_and_lowest_ionisation_energies": [1.9e-14, 2e-14]}, "kT = 10 eV": {"value": 1.2e-13, "with_the_methods'_highest_and_lowest_ionisation_energies": [1.2e-13, 1.2e-13]}}, "on_G₀W₀'s_levels": {"G₀W₀_levels_[binding_eV,kinetic_eV,electrons,make-up]": [[10.8, 58.9, 4, "75% O 2p"], [11.0, 54.6, 2, "67% O 2p"], [11.3, 52.5, 2, "63% O 2p"], [11.7, 52.1, 4, "58% O 2p, 20% H 1s"], [12.2, 48.3, 4, "49% O 2p, 21% C 2p"], [13.5, 35.4, 4, "46% C 2p, 32% H 1s"], [14.7, 38.6, 2, "55% C 2p, 25% O 2p"], [15.2, 37.9, 6, "46% C 2p, 28% O 2p"], [15.4, 43.2, 2, "40% O 2p, 38% C 2p"], [15.7, 35.6, 4, "45% C 2p, 30% O 2p"], [16.0, 36.9, 2, "45% C 2p, 31% O 2p"], [16.7, 39.9, 6, "43% O 2p, 33% C 2p"], [18.0, 42.2, 2, "38% O 2p, 26% C 2p"], [20.7, 40.5, 2, "31% C 2s, 28% H 1s"], [22.5, 43.1, 6, "38% C 2s, 30% H 1s"], [24.2, 40.4, 2, "52% C 2s, 25% H 1s"], [30.9, 70.8, 6, "66% O 2s"], [32.0, 63.2, 2, "62% O 2s"], [280.5, 435.6, 10, "99% C 1s", "DFT's"], [522.7, 793.8, 8, "100% O 1s", "DFT's"]], "BEB_cross_section_Å²": {"12 eV": 0.344, "15 eV": 2.21, "20 eV": 7.17, "30 eV": 15.1, "50 eV": 22.2, "70 eV": 24.2, "100 eV": 24.1, "200 eV": 19.7, "500 eV": 11.8, "1000 eV": 7.24}, "its_peak": {"eV": 82, "Å²": 24.4}, "BEB_rate_coefficient_for_Maxwellian_electrons_m³_per_s": {"kT = 2 eV": 3.3e-16, "kT = 3 eV": 3.3e-15, "kT = 5 eV": 2.5e-14, "kT = 10 eV": 1.5e-13}, "agreement": "Its first level, at 10.70 eV, is 4% above ωB97M-V's vertical ionisation energy. Its peak is 14% above that on Hartree–Fock's levels, and its rate at kT = 3 eV is 47% above theirs."}, "in_ωB97M-V": {"dipole_moment_D": 0.24, "mean_polarisability_Å³": 14.9}, "atoms_in_ωB97X-D3(BJ)_Å": "Si 0.000 0.000 0.000; C 2.233 -1.177 -0.873; O 0.927 -0.694 -1.147; H 2.658 -1.575 -1.807; H 2.208 -1.981 -0.119; H 2.888 -0.369 -0.503; C 0.550 2.593 -0.325; O 0.557 1.445 0.509; H -0.475 2.851 -0.636; H 1.163 2.434 -1.229; H 0.975 3.435 0.243; C -0.642 -0.663 2.508; O 0.011 -0.994 1.292; H -0.274 0.296 2.908; H -1.734 -0.591 2.364; H -0.435 -1.458 3.240; C -2.851 -1.758 -0.547; C -2.179 -0.714 -1.424; O -1.471 0.252 -0.649; H -3.428 -2.464 -1.165; H -3.541 -1.278 0.165; H -2.104 -2.330 0.026; H -2.931 -0.160 -2.009; H -1.487 -1.194 -2.138", "run_times": ["ωB97X-D3(BJ) relaxations of a neutral species, with its vibrations, and its single points in four functionals and with spin–orbit coupling, and its ions at that structure, its Hartree–Fock orbitals and its dipole in small fields, in PySCF (24 atoms): 1,844 s on 8 vCPUs (AMD EPYC).", "ωB97X-D3(BJ) single points of a neutral and its cation, with the neutral's Hartree–Fock orbitals and G0W0 levels, in PySCF (24 atoms): 380 s on 8 vCPUs (AMD EPYC)."]}